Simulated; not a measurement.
{"film": "amorphous InGaZnO₄ of low density (5.24 g/cm³)", "defect": "one added H", "method": "Plane-wave PAW DFT in VASP 6.6.1, with the potentials In_d, Ga_d_GW, Zn, O and H, at 450 eV, in a periodic amorphous cell of about 72 metal atoms, made self-consistent at the one k-point (¼, ¼, ¼). Each run begins with a rough one in PBEsol, which in a charged cell gives a BRMIX warning, as it starts from neutral atoms. Every run is a single point at a structure that r²SCAN relaxed in our DFT code, in a cell that a learned potential had quenched. A defect's structure is a minimum from a search about one site. It needn't be the lowest there, nor its charge the stable one. The cell has one defect for about 100 O, and a uniform background cancels any charge. Its O are matched to the perfect film's by the least movement, which also names any vacant site, and a distance from the defect is from the nearest of that site and its H. The O K edge is the absorption of X-rays by one O's 1s electron, in the dipole approximation, as the mean of three polarisations. The cell is made self-consistent, without spin, with a whole 1s electron or half of one taken from that O and from the cell, in the meta-GGA r²SCAN or LAK. With that density held, the empty levels are found at four special k-points. A line's energy is its level, plus the cost in total energy of the whole hole in the same functional, plus one constant for each method, which puts crystalline ZnO's highest peak at 537.6 eV, the median of seven published spectra, which span 1.1 eV. Lines are Gaussians, 1 eV wide at half height, and there are no vibrations or excitations of a second electron. Everything is for 528 to 548 eV. The edge is where the cross-section first reaches 0.25 Mb, the mean energy is weighted by it, and a peak is a maximum that stands out by 3% of the highest. An initial-state shift is the depth of r²SCAN's 1s level with no hole, less the mean in the perfect cell. For that, the levels of the half of the atoms that lie furthest from the defect are aligned with the perfect cell's. The O is the hydroxyl's, or at a vacancy the one within 4 Å whose level the vacancy changes most, up or down. It's compared with the O at the same site of the perfect film. A film's spectrum would be the mean over all its O. The initial-state shifts aren't corrected for the charged defect's periodic images or background. In, Ga and Zn count as bonded to O within 2.65, 2.35 and 2.5 Å, and to H within 2.45, 2.2 and 2.25, and H to O within 1.3.", "film's_making": "The film is modelled by 8 cubic, periodic and stoichiometric cells of 168 atoms, with no surface and no hydrogen of their own. A learned potential cooled each from a melt, at 10 K/ps from 1,900 to 700 K, in a swollen box that it then released, which left it less dense, with wider voids. r²SCAN relaxed the cells to zero pressure, though a cube keeps a shear stress of about 1 GPa, and aged them: it put a vacancy (neutral, and +2) or a proton at each O, or a hydride beside each metal atom, relaxed, undid that and relaxed again, and kept any form that was over 0.04 eV lower with no O–O or metal–metal bond. A wider search can still find lower ones. A sputtered or ALD film isn't made so, and its structure may differ.", "known_errors": "At three sites in r²SCAN with a whole hole, a 3×3×3 mesh in place of the four k-points changed the cross-section by 1% on average, and moved the edge and peaks by at most 0.1 eV, though a faint peak can come or go. No larger cell was tried, and no second code has repeated a spectrum.", "lab_check": "Six measured peaks of crystalline β-Ga₂O₃, In₂O₃ and Mg(OH)₂ were compared with our nearest ones. On the scale that we had fixed beforehand, from the highest peaks of ZnO and MgO, r²SCAN's with a whole hole were 1.0 eV off on average, or 30% of the peaks' spacing, which misses our bar of 15%. That matched different peaks of MgO, so after seeing the spectra we set the scale here on ZnO alone. On it the miss is 0.5 eV (15%) with a whole hole in either functional, which is no fresh test. Half a hole does as well on the oxides, but gives no separate first peak in the hydroxide. The heights weren't checked, and we found no measured spectrum of a film like these or of a defect.", "series": "O K edges: added H atoms in amorphous InGaZnO₄ of low density (5.24 g/cm³)", "cell": {"name": "cell 5, site 92", "atoms_with_no_defect": "In24 Ga24 Zn24 O96", "side_Å": 13.19, "film's_density_g/cm³": 5.24}, "charge": "+1", "hydrogen_is": "a hydroxyl", "atoms_within_4_Å_of_the_defect_or_described_below,_by_their_numbers_in_this_cell,_xyz_in_Å": "H 168: 0.00 0.00 0.00; O 120: 0.05 0.61 -0.77; O 161: -0.24 -1.43 1.46; Ga 35: -1.49 0.20 -1.91; Zn 64: 1.91 0.33 -1.57; O 160: 0.49 1.59 1.86; O 92: 2.41 -0.91 0.12; O 150: -1.82 -1.46 -1.21; In 15: 1.02 2.71 0.23; Zn 60: -1.46 1.67 1.91; O 105: -2.77 0.41 1.09; Zn 55: 1.20 -2.65 0.88; In 11: -1.86 -2.50 0.56; Ga 46: -0.29 -0.69 3.16; O 162: 2.85 1.82 -0.45; O 144: -2.66 1.62 -1.54; O 138: -0.20 3.51 -1.23; O 166: -0.92 0.44 -3.63; In 3: 3.65 0.38 1.15; O 110: 1.60 1.47 -3.18; O 156: 2.62 -1.37 -2.52; O 159: -1.59 0.55 3.52", "about_this_form": ["The film doesn't go back once this defect is undone, so its changes include a lasting rearrangement."], "O": "atom 120", "is": "a hydroxyl's O", "neighbours_(and_how_many_O_each_metal_has)": "Ga at 1.96 Å (4 O), Zn at 2.04 Å (5 O), In at 2.52 Å (6 O); H at 0.984 Å", "from_the_defect_Å": 0.98, "in_the_perfect_film": "Ga at 1.86 Å (4 O), Zn at 1.99 Å (5 O), Zn at 2.06 Å (5 O), In at 2.34 Å (6 O)", "moved_from_there_Å": 0.27, "initial-state_shift_in_r²SCAN_eV": 1.07, "of_which_the_change_from_the_perfect_film_eV": 1.02, "absorption_in_the_perfect_film": {"cross-section_in_Mb_at_every_0.5_eV_from_528_eV": {"r²SCAN, whole hole": "0.00 0.00 0.00 0.00 0.00 0.00 0.02 0.07 0.19 0.35 0.60 0.88 0.99 1.09 1.05 0.83 0.68 0.61 0.59 0.70 0.84 0.89 0.86 0.79 0.73 0.62 0.53 0.53 0.54 0.50 0.47 0.41 0.35 0.32 0.30 0.28 0.27 0.27 0.27 0.28 0.29", "r²SCAN, half a hole": "0.00 0.00 0.00 0.00 0.00 0.02 0.06 0.13 0.21 0.34 0.52 0.69 0.90 1.14 1.12 0.89 0.75 0.69 0.70 0.76 0.89 1.04 1.11 1.10 1.02 0.83 0.69 0.67 0.65 0.64 0.61 0.52 0.46 0.43 0.38 0.35 0.33 0.33 0.33 0.33 0.32", "LAK, whole hole": "0.00 0.00 0.00 0.00 0.00 0.01 0.03 0.09 0.21 0.36 0.64 0.88 0.96 1.06 0.98 0.76 0.64 0.60 0.60 0.69 0.78 0.83 0.82 0.76 0.71 0.60 0.52 0.54 0.55 0.50 0.45 0.40 0.33 0.31 0.29 0.27 0.27 0.26 0.26 0.27 0.28"}, "peaks_in_eV_(and_Mb)": {"r²SCAN, whole hole": "534.6 (1.10), 538.5 (0.89)", "r²SCAN, half a hole": "534.7 (1.17), 539.2 (1.11)", "LAK, whole hole": "534.6 (1.07), 538.7 (0.84)"}, "edge_eV": {"r²SCAN, whole hole": 532.2, "r²SCAN, half a hole": 532.19, "LAK, whole hole": 532.16}, "mean_energy_eV": {"r²SCAN, whole hole": 538.56, "r²SCAN, half a hole": 538.93, "LAK, whole hole": 538.54}}, "absorption_with_the_defect": {"cross-section_in_Mb_at_every_0.5_eV_from_528_eV": {"r²SCAN, whole hole": "0.00 0.00 0.00 0.00 0.00 0.00 0.00 0.00 0.00 0.01 0.04 0.13 0.27 0.43 0.57 0.66 0.95 1.37 1.59 1.58 1.36 1.12 1.12 1.08 0.94 0.80 0.69 0.56 0.46 0.42 0.42 0.38 0.32 0.28 0.27 0.28 0.29 0.30 0.29 0.28 0.29", "r²SCAN, half a hole": "0.00 0.00 0.00 0.00 0.00 0.00 0.00 0.00 0.01 0.03 0.09 0.16 0.25 0.36 0.43 0.48 0.62 0.80 0.86 0.89 1.00 1.19 1.45 1.63 1.64 1.55 1.33 0.98 0.72 0.61 0.55 0.48 0.41 0.36 0.35 0.36 0.39 0.38 0.35 0.34 0.34", "LAK, whole hole": "0.00 0.00 0.00 0.00 0.00 0.00 0.00 0.00 0.00 0.01 0.04 0.12 0.25 0.40 0.56 0.67 0.99 1.45 1.67 1.55 1.25 1.02 1.02 1.00 0.90 0.78 0.69 0.56 0.47 0.43 0.42 0.39 0.33 0.28 0.28 0.28 0.29 0.30 0.29 0.27 0.29"}, "peaks_in_eV_(and_Mb)": {"r²SCAN, whole hole": "537.2 (1.60)", "r²SCAN, half a hole": "539.7 (1.65)", "LAK, whole hole": "537.0 (1.67)"}, "edge_eV": {"r²SCAN, whole hole": 533.93, "r²SCAN, half a hole": 534.01, "LAK, whole hole": 534.01}, "mean_energy_eV": {"r²SCAN, whole hole": 539.31, "r²SCAN, half a hole": 540.11, "LAK, whole hole": 539.32}}, "change_from_the_perfect_film_eV": {"edge": {"r²SCAN, whole hole": 1.73, "r²SCAN, half a hole": 1.82, "LAK, whole hole": 1.85}, "mean energy": {"r²SCAN, whole hole": 0.76, "r²SCAN, half a hole": 1.18, "LAK, whole hole": 0.78}}, "run_times": ["r²SCAN ground state, with core levels and field gradients, in VASP, 2 runs (168 to 169 atoms): 764 to 801 s each on 16 vCPUs (AMD EPYC, Intel Xeon).", "r²SCAN single point with a core hole, and its absorption at that density, in VASP, 2 runs (168 to 169 atoms): 2,370 to 3,143 s each on 16 vCPUs (AMD EPYC, Intel Xeon).", "r²SCAN single point with half a core hole, and its absorption at that density, in VASP, 2 runs (168 to 169 atoms): 2,021 to 2,272 s each on 16 vCPUs (Intel Xeon).", "LAK single point with a core hole, and its absorption at that density, in VASP, 2 runs (168 to 169 atoms): 3,586 to 6,677 s each on 16 vCPUs (AMD EPYC, Intel Xeon).", "LAK ground state, with core levels and field gradients, in VASP, 2 runs (168 to 169 atoms): 965 to 1,324 s each on 16 vCPUs (AMD EPYC)."]}